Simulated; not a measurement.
{"formula": "Nb5S8", "space_group": "C2/m", "property": "magnetic ground state among collinear orders", "method": {"name": "r²SCAN+rVV10", "program": "dft", "known_error": "On metals with no moment on V to Ni or in an f shell in our tests, it told rightly whether a magnet has a net moment or is an antiferromagnet in 4 of 7, gave moments to 7 of 18 that have no magnetic order, and made weak magnets' moments several times too large. Its competing phases and elements may have used one too. Put on one zero, their energies agreed within 0.13 meV per atom in nine of ten, but about one magnetic run in fifty ended in another state."}, "notes": ["The moments are spins alone, and a site's is that within a sphere whose radius is about 0.4 of its atom's shortest bond.", "A label such as Nb1 counts that element's sites, in the structure's order.", "r²SCAN+rVV10 can give a metal moments that are too large, or that the real one lacks, and can choose the wrong order."], "caution": "Some of these results are doubtful; see the notes after them.", "values": {"magnetic_order": "antiferromagnetic", "kind_of_order_is_decided_in_this_method": true, "net_moment_μB_per_formula_unit": 0.0, "site_moments_μB": {"Nb1": [0.74, -0.74]}, "list_of_orders": [{"order": "the ground state's order (spins opposed in all of the Nb1–Nb1 pairs at 3.30 Å, none at 5.79 Å and half at 12.78 Å)", "energy_meV_per_magnetic_atom": -69}, {"order": "spins opposed in all of the Nb1–Nb1 pairs at 3.30 Å, all at 5.79 Å and half at 12.78 Å", "energy_meV_per_magnetic_atom": -57}, {"order": "spins opposed in half of the Nb1–Nb1 pairs at 3.30 Å, none at 5.79 Å and 1/4 at 12.78 Å (0.6 μB on Nb)", "energy_meV_per_magnetic_atom": -33}, {"order": "spins opposed in half of the Nb1–Nb1 pairs at 3.30 Å, all at 5.79 Å and 1/4 at 12.78 Å (0.5 μB on Nb)", "energy_meV_per_magnetic_atom": -33}, {"order": "parallel spins (0.5 μB on Nb)", "energy_meV_per_magnetic_atom": 0}]}, "structure": {"cell": {"a": 25.383, "b": 3.305, "c": 5.791, "beta": 102.48}, "sites": [["Nb", "2a", 0, 0, 0], ["Nb", "4i", 0.13, 0, 0.1308], ["Nb", "4i", 0.3708, 0, 0.361], ["S", "4i", 0.0648, 0, 0.7383], ["S", "4i", 0.1924, 0, 0.8612], ["S", "4i", 0.3085, 0, 0.6391], ["S", "4i", 0.4358, 0, 0.7555]], "relaxed_in": "r²SCAN+rVV10", "starting_structure": "a guess, made by putting other elements into another crystal's structure, and relaxing or resizing it with learned potentials"}, "ground_state": {"method": "r²SCAN+rVV10", "program": "dft", "energy_above_hull_meV_per_atom": 40}, "notes_on_the_results": {"notes": ["By their coarse meshes of k-points, the list's energies can be several meV off.", "Another structure of this formula, one from the Materials Project in space group P312, lies 29 meV per atom below the crystal.", "Spins are opposed in all of the Nb1–Nb1 pairs at 3.31 Å. The spins form alternating (110) layers, 3.3 Å apart.", "This is the lowest state found from nine collinear starts. The list's distances and energies, per magnetic atom, are from rougher runs with fewer k-points, on the structure relaxed from parallel spins. With the two compared states relaxed and with the full k-points, this state lies 77 meV per magnetic atom below parallel spins. The list leaves out further states, from −0.9 up. The atoms that count as magnetic here are 1/5 of the Nb."]}}